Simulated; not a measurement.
{"formula": "SrScSb", "space_group": "P4/nmm", "property": "Bader charges", "method": {"name": "r²SCAN+rVV10, with Bader's analysis of the density", "program": "our DFT code", "known_error": "In our tests on over 100 crystals, our DFT code's and VASP's mean charges of an element differed by 0.01 e in the median, and by about 0.3 e at most, in perchlorates, where our DFT code's match a calculation with all the electrons."}, "notes": ["A Bader charge is not an oxidation state: in a salt it's usually smaller, and in an alloy it also counts how the atoms share the space.", "Our own script averages the atoms' charges, and gives any maximum of the density on a bond between two like atoms of a non-metal or metalloid to those atoms.", "Electrons between the atoms, as in an electride, count as an atom's unless the density has a maximum there.", "The values leave out spin–orbit coupling.", "The remaining notes are on the crystal's structure and ground state.", "r²SCAN+rVV10 can give a metal moments that are too large, or that the real one lacks, and can choose the wrong order."], "structure": {"origin_choice": 2, "cell": {"a": 4.599, "c": 8.46}, "sites": [["Sr", "2c", 0.25, 0.25, 0.3492], ["Sc", "2a", 0.75, 0.25, 0], ["Sb", "2c", 0.25, 0.25, 0.7603]], "relaxed_in": "r²SCAN+rVV10", "starting_structure": "a calculated one from the Alexandria database"}, "values": {"mean_charges_e": {"Sr": 1.28, "Sc": 1.0, "Sb": -2.28}, "mean_basin_volumes_Å3": {"Sr": 22.1, "Sc": 17.4, "Sb": 50.0}}, "ground_state": {"method": "r²SCAN+rVV10", "program": "our DFT code", "energy_above_hull_meV_per_atom": 60, "magnetic_order": "ferromagnetic"}, "run_times": {"this_property": ["Our DFT code, r²SCAN+rVV10 single point with Bader charges (6 atoms, 512 k-points, spin-polarised): 2.9 min on 4 vCPUs (Intel Xeon)."]}}